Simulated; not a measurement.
{"formula": "CrNi6Ir", "space_group": "I4/mmm", "property": "Mössbauer parameters", "of": {"nucleus": "193Ir"}, "method": {"name": "r²SCAN", "program": "dft", "known_error": "These runs use the DFT code's usual PAW data, as the ground state did."}, "notes": ["The hyperfine field rests on the calculated magnetic order, leaves out its orbital and dipolar parts, which can be as large, and isn't given as a value. It has hardly been tested at this nucleus, and may be several times off.", "Spin–orbit coupling is left out, which can move the gradients at and beside Ir. In our tests it moved some heavy elements' by next to nothing, and Bi's in Bi₂Se₃ by over half.", "The gradients are those of the magnetic state, whose order, uneven filling of the orbitals or slight distortion can give a site a gradient or an asymmetry that the structure's symmetry forbids.", "The remaining notes are on the crystal's structure and ground state.", "r²SCAN puts the magnetic metals Cr, Fe and Co too low in energy beside many of their compounds, so one that has been made can seem unstable, most of all where that element is among its competing phases.", "r²SCAN can give a metal moments that are too large, or that the real one lacks, and can choose the wrong order."], "structure": {"cell": {"a": 3.582, "c": 14.082}, "sites": [["Cr", "2a", 0, 0, 0], ["Ni", "4e", 0, 0, 0.2496], ["Ni", "8g", 0, 0.5, 0.1303], ["Ir", "2b", 0, 0, 0.5]], "relaxed_in": "r²SCAN", "starting_structure": "a calculated one from the Alexandria database"}, "values": {"sites": {"Ir": {"isomer_shift_mm_per_s": 1.29, "quadrupole_splitting_mm_per_s": -1.82, "Vzz_1e21_V_per_m2": -11.8, "asymmetry": 0, "Vzz_axis": "along c", "contact_hyperfine_field_T": null}}}, "ground_state": {"method": "r²SCAN", "program": "dft", "energy_above_hull_meV_per_atom": 57, "magnetic_order": "ferrimagnetic"}, "notes_on_the_results": {"notes": ["The parameters are for atoms at rest. Velocities are for the γ ray of 73 keV. The splitting has the sign of eQVzz, for the ground level's tabulated quadrupole moment Q of +751 mb (Stone, IAEA, INDC(NDS)-0833, 2021).", "At Ir the calculation gives a contact hyperfine field of +26.1 T, counted as positive along the crystal's net spin moment.", "By Löwdin's projections in the DFT code, Ir's d orbitals hold 8.05 electrons, and dxy + dx²−y² − (dxz + dyz)/2 − dz² is −0.01, with z along the axis of Vzz. These counts move charge from anions to cations, so they compare only between sites with like neighbours, and to about 0.03 electron. A positive imbalance makes Vzz more positive, but uneven p orbitals, which aren't counted, often outweigh it.", "The isomer shift is against Ir metal, from the density at the nucleus by a straight line that is fitted to the measured shifts of 7 sites. So few sites make the known error itself unsure, and five of them are complex ions, which we calculated in salts of our own choice."]}, "run_times": {"this_property": ["r²SCAN single point with electric field gradients (8 atoms, 4,096 k-points, spin-polarised): 69 s on 16 vCPUs (Intel Xeon).", "r²SCAN single point with electric field gradients on a coarser k-mesh as a check (8 atoms, 1,944 k-points, spin-polarised): 5.9 min on 4 vCPUs (Intel Xeon).", "r²SCAN single point (8 atoms, 1,125 k-points, spin-polarised): 3.0 min on 4 vCPUs (Intel Xeon).", "Together these used 54 vCPU-minutes."]}}